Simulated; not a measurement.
{"formula": "Mg2Ag3Au2", "space_group": "C2/m", "property": "orbital make-up of the electronic states", "method": {"name": "r²SCAN, with Löwdin's projections of the states", "program": "our DFT code", "known_error": "In our tests on 61 crystals, our DFT code and VASP agreed within 0.05 eV on a centre and 1 point on a share nine times in ten, but another choice of orbitals often changes a share by 10 to 60% of itself, and typically moves a centre by 0.1 eV, or by 0.3 for an early metal's d and 0.7 for a metal's p."}, "notes": ["Our DFT code projects the states on free atoms' orbitals, made orthogonal by Löwdin's method, and our own script averages over energy, so counts and shares are approximate.", "A shell's centre is the mean energy of the middle 80% of its filled states, over all its element's atoms, and its marks are the means around their 10% and 90% points. Its count includes its share of the bonds, so a formally empty shell has one too.", "Energies are from the Fermi level, and states are counted down to −12 eV. A shell may have gaps between its marks, so its centre is a mean and needn't be a level. Weight in a distant band can pull a mark far out, and the centre too.", "Densities of states are of both spins, and are converged to about 5%, except beside narrow peaks and in dips. Those at the Fermi level are averaged over about 0.1 eV, so beside a steep edge they take in its tail.", "These states are calculated without spin–orbit coupling, which would split Au 5d."], "caution": "Some of these results are doubtful; see the notes after them.", "structure": {"cell": {"a": 8.925, "b": 4.181, "c": 6.669, "beta": 101.39}, "sites": [["Mg", "4i", 0.2925, 0, 0.843], ["Ag", "2a", 0, 0, 0], ["Ag", "4i", 0.1377, 0, 0.4295], ["Au", "4i", 0.414, 0, 0.2667]], "relaxed_in": "r²SCAN", "starting_structure": "a calculated one from the Alexandria database"}, "values": {"filled_shells": {"Ag 4d": {"electrons_per_atom": 9.9, "centre_eV": -5.06, "lower_mark_eV": -6.3, "upper_mark_eV": -3.7}, "Au 5d": {"electrons_per_atom": 9.8, "centre_eV": -4.78, "lower_mark_eV": -6.2, "upper_mark_eV": -3.6}}, "states_at_the_fermi_level_per_eV_per_atom": 0.25, "mean_states_per_eV_per_atom_in_ranges_from_the_fermi_level": {"−1.5 to 0 eV": 0.26, "−0.3 to 0 eV": 0.24, "0 to 0.3 eV": 0.25, "0 to 1.5 eV": 0.26}, "shares_at_the_fermi_level_percent": {"Ag 4d": 6, "Au 5d": 5, "the rest": 89}, "states_at_the_fermi_level_per_eV_per_atom_of_its_element": {"Ag 4d": 0.033, "Au 5d": 0.047}}, "ground_state": {"method": "r²SCAN", "program": "our DFT code", "energy_above_hull_meV_per_atom": 58, "magnetic_order": "none"}, "notes_on_the_results": {"notes": ["Within 1.5 eV of the Fermi level the density of states, per eV and atom and averaged over about 0.1 eV, is highest (0.29) at −1.00 eV. Within 1.5 eV of the Fermi level it is lowest (0.23) at −0.10 eV.", "The rest of the states lies in shells that aren't named, such as most elements' outer s, or in no orbital, as between the atoms. At the Fermi level it is so large that the named shells are a poor description. Most metals' empty p shells aren't projected on, so their neighbours' counts and shares take in part of that weight."]}, "run_times": {"this_property": ["Our DFT code, r²SCAN single point with density of states (7 atoms, 600 k-points, 2,890-point k-mesh for the density of states): 26 s on 16 vCPUs (AMD EPYC)."]}}